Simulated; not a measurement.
{"formula": "La8GaAl2", "space_group": "C2/m", "property": "Bader charges", "method": {"name": "r²SCAN, with Bader's analysis of the density", "program": "our DFT code", "known_error": "In our tests on over 100 crystals, our DFT code's and VASP's mean charges of an element differed by 0.01 e in the median, and by about 0.3 e at most, in perchlorates, where our DFT code's match a calculation with all the electrons."}, "notes": ["Sites are numbered by element in the order of the structure's list, and are given only where an element's atoms differ by 0.05 e or more.", "A Bader charge is not an oxidation state: in a salt it's usually smaller, and in an alloy it also counts how the atoms share the space.", "Our own script averages the atoms' charges, and gives any maximum of the density on a bond between two like atoms of a non-metal or metalloid to those atoms.", "Electrons between the atoms, as in an electride, count as an atom's unless the density has a maximum there."], "structure": {"cell": {"a": 18.8, "b": 5.315, "c": 7.452, "beta": 111.97}, "sites": [["La", "4i", 0.0944, 0, 0.4494], ["La", "4i", 0.1563, 0, 0.9352], ["La", "4i", 0.2947, 0, 0.7144], ["La", "4i", 0.4958, 0, 0.2434], ["Ga", "2a", 0, 0, 0], ["Al", "4i", 0.3241, 0, 0.3028]], "relaxed_in": "r²SCAN", "starting_structure": "a calculated one from the Alexandria database"}, "values": {"mean_charges_e": {"La": 0.65, "Ga": -1.81, "Al": -1.69}, "charges_of_unlike_sites_e": {"La1": 0.42, "La2": 0.77, "La3": 0.71, "La4": 0.7}, "mean_basin_volumes_Å3": {"La": 30.1, "Ga": 34.4, "Al": 35.2}}, "ground_state": {"method": "r²SCAN", "program": "our DFT code", "energy_above_hull_meV_per_atom": 34, "magnetic_order": "none"}, "run_times": {"this_property": ["Our DFT code, r²SCAN single point with Bader charges (11 atoms, 315 k-points): 22 s on 16 vCPUs (AMD EPYC)."]}}